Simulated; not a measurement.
{"material": "amorphous SiO₂/largely crystalline HfO₂ with an oxide layer of 50% Hg and 50% Ta", "family": "dipole layers between amorphous silica and largely crystalline hafnia", "design": {"dopant": "Hg", "codopant": "Ta", "share": 50}, "added_cations_1e14_per_cm2": {"Hg": 3.63, "Ta": 3.63}, "method": "Learned potentials made this structure. NEP89 quenched the two films, and PET-MAD relaxed them, and then, with every mass set to 25 u, melted the middle of the stack at 5000 K, held it at 3200 K for 4.5 ps, cooled it to 1400 K in 9 ps and then to 100 K, and relaxed it. r²SCAN at 500 eV (PAW, Γ point, dipole correction) then relaxed it for up to 12 steps, towards 0.12 eV/Å. Atoms tagged 0 stayed where the potentials put them, and those tagged 2 moved as one body. The undoped stacks' and crystalline oxides' values were calculated beforehand in the DFT code, with the same PAW files. A threshold shift is the vacuum step of a blank, which is the same stack with a layer of HfO₂, less this stack's.", "check_against_measurements": "This method missed its check: for six elements, differences between mean shifts were 0.32 V off, where 0.25 was allowed and predicting no change gives 0.44. That supports a large change's direction, and not its size. The other quantities are unchecked. No measured shift was compared for Hg.", "limits": "There is no silicon channel, gate metal or fixed charge, and the layer was put at the interface by hand. The potentials have no explicit long-range electrostatics. PET-MAD's energies favour large dipoles more than r²SCAN's do, so it probably exaggerates differences between layers. The slab's free faces can set its gap. The melt's height is fixed by an assumed volume for each oxide, which the added thickness mostly repeats.", "note": "This is one small glass. Its step scatters from glass to glass by 0.6 to 1.2 V, depending on the layer, so only the mean of many is a prediction. A state's shares are as the DFT code divides it among the atoms, and another division would give other shares.", "zero_of_the_shifts": "The blank only adds HfO₂ to HfO₂, which should shift nothing, yet its vacuum step lies 0.26 ± 0.05 V from that of the stack with no layer, for an unknown cause. So the zero of these shifts is unsure by about that much, and those from the blank were mostly more negative than the measured ones.", "r2SCAN": {"vacuum_step_hafnia_less_silica_eV": -1.451, "slab_gap_eV": 3.07, "highest_filled_state_shares": {"O": 0.93, "Si": 0.07, "Hf": 0.0, "Hg": 0.0, "Ta": 0.0}, "lowest_empty_state_shares": {"O": 0.5, "Si": 0.03, "Hf": 0.01, "Hg": 0.43, "Ta": 0.03}, "threshold_shift_V": 0.175, "largest_force_left_eV_per_angstrom": 0.112, "dopants": {"Hg": {"effective_coordination_number": 2.74, "oxygen_bond_angstrom": 2.134, "share_of_its_oxygens_on_Si": 0.44, "share_of_its_oxygens_on_Hf": 0.22}, "Ta": {"effective_coordination_number": 4.72, "oxygen_bond_angstrom": 1.931, "share_of_its_oxygens_on_Si": 0.28, "share_of_its_oxygens_on_Hf": 0.44}}, "Si_O_Si_bridges": 43, "oxygens_on_one_Si": 9, "O_O_bonds": 0}, "structure_from_the_learned_potentials": {"cell_angstrom": [10.5, 10.5, 30.0], "elements": "O O O O O O Si O Si Si Si O O O O O Si Si Si O O O O O O Si Si Si O O O Si O O O O Si O O O O Si O O O O Si Si O O Si Si O O Si O O O O O Si Si Si Si O O O Si O O O Si O O Hf O O Hf Hf Hf O O O Hf O O O O Hf O O O Hf O O Hf O O O O Hf O Hf O O Hf O O O O O O Hf Hf Hf O Hf Hf O O O Hf Hf O Hf O O O Hf O Hf O O O O O O O O Hf Hf O O Hf O O Hg O Ta Hg O Ta O O O O O O Hg O O O Hg Ta O Ta", "tags": "0100011001001011101011011001110111101000011011110111000011000001101010102222111211211221221221212221112212222111221111111222111212112121212222111111111111111111111111", "positions_angstrom": [[2.609, 7.785, 8.494], [7.705, 4.492, 11.094], [5.663, 5.964, 8.711], [4.306, 8.141, 6.546], [8.296, 1.01, 6.382], [6.221, 6.372, 12.137], [7.775, 0.448, 11.484], [8.242, 5.737, 7.706], [5.286, 4.387, 8.644], [10.491, 7.246, 12.056], [10.488, 8.053, 6.66], [6.395, 3.799, 7.635], [5.58, 3.896, 12.567], [2.153, 3.563, 5.926], [5.497, 3.592, 10.032], [1.16, 9.94, 9.748], [2.027, 5.09, 12.081], [8.825, 5.439, 6.219], [1.23, 8.317, 9.306], [3.838, 4.085, 7.982], [4.464, 1.124, 10.072], [2.194, 4.088, 13.351], [0.274, 1.742, 6.215], [10.164, 8.585, 12.899], [3.586, 5.562, 11.754], [6.728, 1.001, 6.712], [0.624, 3.317, 6.46], [3.669, 0.369, 15.618], [7.696, 6.947, 9.994], [9.256, 0.193, 10.884], [6.477, 1.127, 8.34], [5.683, 0.251, 9.443], [1.094, 6.272, 12.715], [4.975, 0.379, 14.692], [7.207, 1.982, 11.554], [6.797, 8.0, 7.73], [1.104, 3.375, 9.592], [1.538, 8.068, 6.142], [9.853, 0.628, 8.41], [2.889, 5.972, 6.47], [6.051, 10.086, 6.288], [9.25, 9.629, 13.729], [3.149, 1.143, 7.565], [4.785, 4.361, 5.566], [10.268, 0.339, 14.045], [2.596, 2.764, 9.74], [3.381, 1.626, 8.985], [10.449, 0.57, 9.863], [9.567, 6.902, 5.922], [1.22, 4.576, 10.712], [4.967, 5.419, 12.663], [7.653, 6.098, 11.365], [9.976, 4.324, 5.89], [4.895, 9.647, 8.61], [7.15, 6.618, 8.523], [6.222, 2.207, 5.728], [8.626, 8.997, 15.077], [7.928, 10.266, 12.955], [7.487, 4.775, 5.456], [0.604, 3.731, 8.014], [3.409, 4.463, 6.448], [5.507, 8.925, 7.292], [6.265, 3.812, 6.015], [6.5, 3.423, 11.311], [2.194, 0.825, 15.072], [0.049, 7.833, 8.311], [0.271, 2.122, 10.227], [2.859, 7.511, 6.91], [0.767, 7.599, 10.675], [9.984, 9.557, 6.31], [6.45, 3.314, 16.381], [9.77, 0.587, 6.803], [8.844, 3.6, 22.53], [1.852, 8.851, 22.536], [7.095, 10.264, 23.015], [3.595, 1.205, 24.544], [10.481, 4.73, 20.874], [3.583, 0.657, 19.16], [1.845, 3.235, 20.419], [5.346, 2.352, 24.118], [3.528, 7.372, 20.673], [5.482, 4.46, 18.743], [3.6, 8.896, 24.495], [0.158, 0.676, 19.172], [3.548, 9.951, 20.893], [1.848, 6.129, 22.727], [7.098, 6.455, 24.539], [0.194, 7.415, 20.718], [7.096, 5.014, 23.013], [1.847, 3.601, 22.532], [8.848, 1.704, 18.909], [5.35, 3.598, 22.531], [3.596, 10.264, 23.018], [6.971, 7.438, 20.608], [8.846, 8.849, 22.533], [6.985, 6.065, 19.075], [0.098, 6.455, 24.541], [5.345, 0.877, 22.729], [7.097, 1.206, 24.539], [5.28, 9.897, 19.007], [0.151, 5.972, 19.269], [1.695, 4.585, 18.979], [8.846, 2.352, 24.114], [3.598, 3.647, 24.489], [5.175, 7.006, 18.864], [1.849, 7.6, 24.119], [1.847, 0.879, 22.728], [0.096, 1.207, 24.542], [3.598, 6.453, 24.54], [3.669, 2.16, 20.571], [7.339, 10.372, 17.129], [3.646, 4.692, 20.774], [0.097, 10.266, 23.017], [3.597, 5.014, 23.013], [8.844, 8.447, 20.513], [3.889, 1.152, 17.054], [5.428, 3.288, 20.429], [3.501, 5.813, 19.065], [7.115, 4.731, 20.787], [1.834, 1.834, 18.905], [0.116, 0.545, 17.026], [5.348, 7.601, 24.115], [1.847, 2.352, 24.117], [0.096, 8.897, 24.492], [5.22, 8.479, 20.42], [8.879, 4.496, 18.685], [7.086, 2.143, 20.621], [8.847, 0.876, 22.727], [1.888, 8.531, 20.418], [5.345, 8.849, 22.53], [7.092, 0.554, 19.101], [7.208, 9.955, 20.83], [5.348, 6.126, 22.724], [0.08, 2.182, 20.651], [7.094, 8.898, 24.489], [8.904, 9.574, 18.825], [7.097, 3.648, 24.491], [5.418, 1.95, 18.727], [0.094, 3.648, 24.488], [0.096, 5.016, 23.014], [8.847, 7.601, 24.118], [8.848, 6.128, 22.727], [0.08, 9.959, 20.837], [8.821, 3.245, 20.403], [10.146, 7.839, 17.116], [2.086, 6.107, 15.544], [1.484, 8.469, 16.576], [3.597, 4.692, 17.174], [0.393, 1.438, 15.475], [4.127, 7.55, 15.003], [6.662, 10.181, 10.589], [4.816, 3.135, 17.103], [1.043, 3.256, 15.789], [1.874, 7.073, 18.8], [4.589, 5.748, 14.212], [3.978, 3.081, 15.371], [7.303, 7.329, 17.264], [3.384, 9.21, 15.969], [8.813, 3.427, 16.934], [8.974, 2.152, 15.341], [9.047, 6.491, 12.067], [8.849, 6.874, 19.22], [6.895, 1.176, 15.154], [8.436, 8.73, 16.986], [1.92, 9.843, 18.874], [2.516, 4.367, 15.257]]}, "structure_after_r2SCAN": {"cell_angstrom": [10.5, 10.5, 30.0], "elements": "O O O O O O Si O Si Si Si O O O O O Si Si Si O O O O O O Si Si Si O O O Si O O O O Si O O O O Si O O O O Si Si O O Si Si O O Si O O O O O Si Si Si Si O O O Si O O O Si O O Hf O O Hf Hf Hf O O O Hf O O O O Hf O O O Hf O O Hf O O O O Hf O Hf O O Hf O O O O O O Hf Hf Hf O Hf Hf O O O Hf Hf O Hf O O O Hf O Hf O O O O O O O O Hf Hf O O Hf O O Hg O Ta Hg O Ta O O O O O O Hg O O O Hg Ta O Ta", "tags": "0100011001001011101011011001110111101000011011110111000011000001101010102222111211211221221221212221112212222111221111111222111212112121212222111111111111111111111111", "positions_angstrom": [[2.609, 7.785, 8.494], [7.745, 4.442, 11.013], [5.663, 5.964, 8.711], [4.306, 8.141, 6.546], [8.296, 1.01, 6.382], [6.318, 6.312, 12.144], [7.805, 0.407, 11.45], [8.242, 5.737, 7.706], [5.286, 4.387, 8.644], [10.564, 7.172, 12.021], [10.488, 8.053, 6.66], [6.395, 3.799, 7.635], [5.657, 3.839, 12.548], [2.153, 3.563, 5.926], [5.507, 3.572, 10.017], [1.174, 9.93, 9.741], [2.122, 5.058, 12.047], [8.825, 5.439, 6.219], [1.24, 8.312, 9.298], [3.838, 4.085, 7.982], [4.477, 1.09, 10.088], [2.281, 4.019, 13.279], [0.274, 1.742, 6.215], [10.191, 8.51, 12.834], [3.684, 5.536, 11.734], [6.728, 1.001, 6.712], [0.624, 3.317, 6.46], [3.721, 0.254, 15.504], [7.726, 6.928, 9.986], [9.291, 0.17, 10.87], [6.477, 1.127, 8.34], [5.7, 0.236, 9.442], [1.199, 6.244, 12.689], [5.045, 0.226, 14.608], [7.242, 1.939, 11.508], [6.797, 8.0, 7.73], [1.128, 3.366, 9.58], [1.538, 8.068, 6.142], [9.853, 0.628, 8.41], [2.889, 5.972, 6.47], [6.051, 10.086, 6.288], [9.287, 9.559, 13.654], [3.089, 1.044, 7.608], [4.785, 4.361, 5.566], [10.317, 0.264, 13.931], [2.613, 2.733, 9.721], [3.357, 1.539, 9.015], [10.473, 0.567, 9.852], [9.567, 6.902, 5.922], [1.291, 4.572, 10.682], [5.057, 5.362, 12.647], [7.725, 6.037, 11.334], [9.976, 4.324, 5.89], [4.895, 9.647, 8.61], [7.15, 6.618, 8.523], [6.222, 2.207, 5.728], [8.667, 8.901, 14.987], [7.953, 10.201, 12.908], [7.487, 4.775, 5.456], [0.604, 3.731, 8.014], [3.409, 4.463, 6.448], [5.507, 8.925, 7.292], [6.265, 3.812, 6.015], [6.541, 3.381, 11.268], [2.263, 0.729, 14.949], [0.049, 7.833, 8.311], [0.293, 2.118, 10.219], [2.859, 7.511, 6.91], [0.826, 7.555, 10.647], [9.984, 9.557, 6.31], [6.521, 3.144, 16.317], [9.77, 0.587, 6.803], [8.859, 3.381, 22.413], [1.866, 8.632, 22.42], [7.109, 10.046, 22.898], [3.609, 0.986, 24.427], [10.486, 4.53, 20.758], [3.598, 0.487, 19.042], [1.863, 3.046, 20.307], [5.361, 2.133, 24.001], [3.542, 7.185, 20.552], [5.504, 4.298, 18.631], [3.615, 8.677, 24.378], [0.168, 0.507, 19.055], [3.559, 9.756, 20.767], [1.862, 5.91, 22.61], [7.112, 6.236, 24.422], [0.209, 7.22, 20.619], [7.111, 4.796, 22.897], [1.862, 3.382, 22.416], [8.862, 1.553, 18.788], [5.364, 3.379, 22.414], [3.61, 10.045, 22.902], [6.993, 7.252, 20.483], [8.861, 8.63, 22.416], [7.012, 5.911, 18.954], [0.113, 6.236, 24.425], [5.36, 0.658, 22.613], [7.112, 0.987, 24.423], [5.301, 9.734, 18.895], [0.161, 5.798, 19.174], [1.719, 4.42, 18.891], [8.86, 2.133, 23.998], [3.612, 3.428, 24.372], [5.193, 6.843, 18.744], [1.863, 7.381, 24.002], [1.862, 0.66, 22.612], [0.111, 0.988, 24.425], [3.613, 6.234, 24.423], [3.697, 1.973, 20.454], [7.372, 10.224, 17.026], [3.675, 4.503, 20.666], [0.111, 10.047, 22.901], [3.612, 4.796, 22.897], [8.869, 8.275, 20.393], [3.935, 1.031, 16.949], [5.454, 3.111, 20.317], [3.51, 5.657, 18.977], [7.14, 4.545, 20.663], [1.852, 1.664, 18.797], [0.16, 0.429, 16.898], [5.362, 7.382, 23.998], [1.861, 2.133, 24.0], [0.11, 8.678, 24.376], [5.239, 8.302, 20.295], [8.902, 4.347, 18.577], [7.107, 1.953, 20.524], [8.861, 0.657, 22.61], [1.898, 8.353, 20.297], [5.36, 8.63, 22.414], [7.109, 0.391, 18.989], [7.231, 9.757, 20.702], [5.362, 5.908, 22.608], [0.094, 1.988, 20.536], [7.109, 8.679, 24.373], [8.955, 9.42, 18.707], [7.111, 3.43, 24.375], [5.457, 1.789, 18.625], [0.108, 3.429, 24.372], [0.111, 4.797, 22.898], [8.862, 7.382, 24.002], [8.862, 5.909, 22.611], [0.098, 9.762, 20.717], [8.838, 3.059, 20.291], [10.174, 7.698, 16.964], [2.178, 6.022, 15.456], [1.521, 8.346, 16.467], [3.619, 4.539, 17.081], [0.461, 1.342, 15.361], [4.208, 7.458, 14.971], [6.697, 10.139, 10.553], [4.874, 2.995, 17.008], [1.107, 3.164, 15.69], [1.877, 6.909, 18.683], [4.684, 5.659, 14.199], [4.051, 2.975, 15.265], [7.312, 7.182, 17.134], [3.422, 9.107, 15.89], [8.894, 3.301, 16.824], [9.036, 2.069, 15.222], [9.143, 6.377, 12.013], [8.878, 6.74, 19.07], [6.951, 1.064, 15.085], [8.468, 8.571, 16.882], [1.935, 9.672, 18.75], [2.591, 4.27, 15.198]]}, "run_times": ["melt and quench of 2 cells with the learned potential PET-MAD, 64 runs (166 atoms): 2,967 to 5,848 s each on 4 vCPUs (AMD EPYC, Intel Xeon).", "r²SCAN relaxation, 120 runs (166 atoms): 178 to 1,209 s each on 16 vCPUs (AMD EPYC, Intel Xeon).", "HSE06 single point, 3 runs (166 atoms): 631 to 930 s each on 16 vCPUs (AMD EPYC, Intel Xeon)."]}